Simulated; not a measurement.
{"formula": "Cs3GaS3", "space_group": "C2/m", "property": "band gap", "method": {"name": "HSE06, without phonons or spin–orbit coupling, but for the values that name the coupling", "program": "dft", "known_error": "In our tests on 150 semiconductors to which it gave 1 to 4 eV, HSE06 missed the measured gap by 0.3 eV on average, and was up to about 1 eV too narrow in ionic ones."}, "values": {"band_gap_eV": 3.76, "gap_type": "direct", "valence_top_at": "Γ", "conduction_bottom_at": "Γ", "least_direct_gap_eV": 3.76, "band_gap_with_spin_orbit_eV": 3.76}, "structure": {"cell": {"a": 9.095, "b": 13.268, "c": 8.226, "beta": 105.31}, "sites": [["Cs", "4g", 0, 0.175, 0], ["Cs", "4h", 0, 0.2643, 0.5], ["Cs", "4i", 0.3847, 0, 0.1536], ["Ga", "4i", 0.159, 0, 0.6518], ["S", "4i", 0.1027, 0, 0.3556], ["S", "8j", 0.218, 0.3611, 0.2245]], "relaxed_in": "r²SCAN+rVV10", "starting_structure": "a calculated one, made by putting other elements into a structure from the Materials Project or the Crystallography Open Database and relaxing it with the learned potential PET-OMat"}, "ground_state": {"method": "r²SCAN+rVV10", "program": "dft", "energy_above_hull_meV_per_atom": 0, "band_gap_eV": 3.14, "magnetic_order": "none"}, "notes_on_the_results": {"notes": ["Spin–orbit coupling doesn't change the gap in r²SCAN on this structure, and so is taken not to change HSE06's."]}, "run_times": {"this_property": ["HSE06 single point with band energies (14 atoms, 18 k-points, bands at 6 k-points): 24 s on 16 vCPUs (AMD EPYC).", "r²SCAN single point (14 atoms, 3×3×3 k-mesh): 19 s on 4 vCPUs (Intel Xeon).", "r²SCAN single point (14 atoms, 84 k-points): 9 s on 16 vCPUs (Intel Xeon).", "r²SCAN single point with band energies (14 atoms, 3×3×3 k-mesh, bands at 75 k-points): 13 s on 16 vCPUs (AMD EPYC).", "r²SCAN single point with band energies (14 atoms, 3×3×3 k-mesh, bands at 5 k-points): 17 s on 4 vCPUs (Intel Xeon).", "r²SCAN+SOC single point with band energies (14 atoms, 3×3×3 k-mesh, with a search for the band edges over many further k-points): 29 s on 16 vCPUs (Intel Xeon).", "Together these used 22 vCPU-minutes.", "Of these, the runs added for a study of the band edges with spin–orbit coupling (methods run: r²SCAN, r²SCAN+SOC) used 16 vCPU-minutes.", "A calculation may also rest on runs that weren't added for it."]}}